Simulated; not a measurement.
{"material": "amorphous Ba₀.₉Ta₀.₁O₁.₁₅ on monolayer MoTe₂", "family": "amorphous insulators on monolayer channels", "design": {"channel": "MoTe2", "host": "Ba", "guest": "Ta", "share": 0.1, "nitrogen": 0}, "what": "one periodic stack of amorphous Ba₀.₉Ta₀.₁O₁.₁₅ and monolayer MoTe₂, with two interfaces", "formula": "Ba51Mo12Ta6H8O70Te24", "method": "A stack is periodic, with one perfect trigonal prismatic sheet of 12 formula units between the two faces of a film of the insulator. The film was melted and quenched alone by the learned potential PET-MAD, with every mass set to 25 u, and four hydrogens on each face, which extra anions balance (two H₂O in an oxide). Restraints kept it within 21 Å, the anions apart, and each hydrogen on an anion near its face. That potential, with D3's dispersion, laid the sheet on the film and set the stack's height. Then r²SCAN+rVV10 relaxed its atoms for up to about eight steps at Γ, and r²SCAN at one other k-point lined up the sheet and the film's middle by the potentials at their atoms. The insulator's edges are medians over 6 cells of the glass alone, which PET-MAD quenched and r²SCAN relaxed. They are from PBE0 with 1/ε∞ of exact exchange, in one snapshot of PET-MAD's zero-point and 300 K vibrations. The sheet is cut from the 2H crystal, as r²SCAN+rVV10 relaxes that. Its edges are the free sheet's in HSE06, each moved as spin–orbit coupling moves r²SCAN's. The code is our DFT code, but for the crystal, the spin–orbit shifts and the glass's ε∞, which are VASP's.", "check_against_measurements": {"summary": "This method failed its check, against 20 barriers for holes by photoemission on MoS₂ and WS₂ of one or more layers. A change of insulator was 1.31 eV off (root mean square), where 0.5 was allowed and predicting no change gives 1.28. The values were 1.0 eV off, and the worst, one each of TiO₂ and ZnO, 2.5 eV. Three changes of channel on silica were 0.95 eV off, against 0.57. Six conduction edges by internal photoemission were from 0.4 eV too low to 1.4 eV too high. These figures are from before hydrogen was tethered to the anions in the melt. The channel's gap, which the barrier for electrons subtracts, is unchecked, as are the density, the permittivity and the bonds.", "properties": {}}, "caveats": ["The barriers rest on the dipoles of the film's faces, which the potential and the assumed amount of hydrogen set, and the standard errors leave that out. The potential feels no long-range field, and nothing keeps a film unpolarised. So a stack's barriers are for the film's middle, between faces whose own can differ by 2 eV. An insulator that is grown on a sheet may meet it quite differently, and its screening of the sheet's gap isn't included.", "A stack has a gap if r²SCAN gives it over 0.3 eV at its one k-point. The others are averaged in, and the mean is unsound if they are the majority.", "By our own rule, a cell is partly crystallised if its cations' strongest Bragg peak is over half a perfect crystal's. Glassy ones have 0.15 to 0.4 of it, and some lie between.", "The hybrid's gaps of these glasses can miss those of real films by about 2 eV either way. Silica's is 9.9 eV against a measured 8.9 (Afanas'ev and Stesmans, 2000).", "The quick quench leaves defects in some films, such as molecules of water, or silicon with under four anions."], "this_stack": {"electron_barrier_ev": null, "hole_barrier_ev": null, "r2scan_gap_at_one_k_point_ev": 0.072}, "mean_of_all_stacks": {"electron_barrier_ev": null, "hole_barrier_ev": null, "percent_with_a_gap": 18.75}, "partly_crystallised": false, "strongest_bragg_peak_of_the_cations": 0.441, "closest_pair_across_without_hydrogen": {"atoms": "Te–O", "angstrom": 3.17}, "hydrogens_on_no_anion": 0, "oxygens_with_two_or_more_hydrogens": 0, "quench_ps": 15.3, "structure_from_learned_potential": {"lattice_angstrom": [[12.271, 0.0, 0.0], [-6.135, 10.627, 0.0], [0.0, 0.0, 28.553]], "sites_fractional": [["Mo", 0.1625, 0.654, 0.0793], ["Te", 0.8292, 0.3187, 0.017], ["Te", 0.8272, 0.3193, 0.1408], ["Mo", 0.3305, 0.9874, 0.0788], ["Te", 0.9966, 0.6524, 0.0162], ["Te", 0.9963, 0.6536, 0.1423], ["Mo", 0.1623, 0.1524, 0.0789], ["Te", 0.8302, 0.8182, 0.0151], ["Te", 0.8262, 0.8156, 0.1389], ["Mo", 0.3289, 0.4864, 0.0783], ["Te", 0.9972, 0.1535, 0.0163], ["Te", 0.9947, 0.1505, 0.1417], ["Mo", 0.4955, 0.8189, 0.0778], ["Te", 0.1601, 0.4857, 0.0169], ["Te", 0.1624, 0.4866, 0.142], ["Mo", 0.4957, 0.3174, 0.0785], ["Te", 0.1629, 0.9861, 0.0161], ["Te", 0.1618, 0.985, 0.1416], ["Mo", 0.6602, 0.65, 0.077], ["Te", 0.3293, 0.3181, 0.0156], ["Te", 0.3295, 0.3202, 0.1407], ["Mo", 0.8293, 0.9856, 0.0778], ["Te", 0.494, 0.6515, 0.0143], ["Te", 0.4961, 0.653, 0.1402], ["Mo", 0.6597, 0.1523, 0.0783], ["Te", 0.3282, 0.8199, 0.0157], ["Te", 0.3305, 0.8203, 0.1414], ["Mo", 0.8309, 0.4885, 0.0792], ["Te", 0.4953, 0.1524, 0.0147], ["Te", 0.4954, 0.1526, 0.1419], ["Mo", 0.9962, 0.8181, 0.0785], ["Te", 0.6628, 0.4826, 0.0159], ["Te", 0.6619, 0.486, 0.1411], ["Mo", 0.9959, 0.3185, 0.0796], ["Te", 0.6621, 0.986, 0.0152], ["Te", 0.6625, 0.9863, 0.1399], ["O", 0.3642, 0.6159, 0.3647], ["O", 0.0241, 0.3315, 0.8618], ["Ba", 0.848, 0.2739, 0.4169], ["Ba", 0.9103, 0.7055, 0.609], ["Ba", 0.7875, 0.018, 0.6944], ["Ba", 0.4753, 0.437, 0.8182], ["O", 0.4032, 0.7663, 0.6578], ["O", 0.1792, 0.9294, 0.7992], ["O", 0.744, 0.6425, 0.8141], ["Ba", 0.5529, 0.5883, 0.359], ["Ba", 0.9382, 0.4684, 0.8979], ["Ba", 0.2472, 0.9079, 0.2808], ["Ba", 0.2581, 0.4466, 0.8978], ["Ba", 0.7831, 0.2187, 0.7938], ["O", 0.2903, 0.1002, 0.4842], ["O", 0.0395, 0.9503, 0.5663], ["Ba", 0.9571, 0.3503, 0.5777], ["O", 0.9691, 0.7158, 0.8947], ["Ba", 0.7986, 0.6774, 0.2587], ["Ba", 0.8775, 0.72, 0.39], ["O", 0.8966, 0.9195, 0.2389], ["O", 0.5298, 0.5762, 0.262], ["O", 0.1294, 0.2962, 0.2749], ["Ba", 0.3178, 0.7474, 0.5686], ["O", 0.6908, 0.1623, 0.7108], ["O", 0.8448, 0.3599, 0.3338], ["O", 0.1681, 0.6119, 0.7628], ["O", 0.2009, 0.1975, 0.7305], ["Ta", 0.0993, 0.4695, 0.8038], ["O", 0.3319, 0.4344, 0.6467], ["O", 0.7565, 0.7993, 0.3271], ["O", 0.4083, 0.3354, 0.3529], ["Ba", 0.4043, 0.6588, 0.7481], ["O", 0.5023, 0.5166, 0.7395], ["O", 0.5494, 0.2237, 0.8123], ["O", 0.7604, 0.0682, 0.2944], ["Ba", 0.1748, 0.3737, 0.3743], ["O", 0.7773, 0.8684, 0.9026], ["Ba", 0.1097, 0.3002, 0.6788], ["O", 0.2432, 0.7406, 0.4754], ["O", 0.6175, 0.2753, 0.4319], ["Ba", 0.4549, 0.3368, 0.4637], ["O", 0.7808, 0.5405, 0.3282], ["O", 0.5509, 0.3504, 0.8993], ["O", 0.4747, 0.3457, 0.5544], ["Ba", 0.0952, 0.1852, 0.8066], ["O", 0.2467, 0.4477, 0.8071], ["Ba", 0.7949, 0.9419, 0.4275], ["O", 0.8462, 0.989, 0.5196], ["O", 0.8993, 0.5094, 0.2465], ["Ba", 0.2974, 0.4112, 0.5629], ["O", 0.4819, 0.6219, 0.8721], ["Ba", 0.6129, 0.3172, 0.3474], ["Ba", 0.164, 0.6874, 0.6809], ["O", 0.3351, 0.9534, 0.3741], ["O", 0.9322, 0.4667, 0.8107], ["O", 0.273, 0.3668, 0.4547], ["Ba", 0.8978, 0.2714, 0.2614], ["O", 0.5038, 0.2336, 0.6289], ["Ba", 0.6544, 0.865, 0.2566], ["O", 0.7963, 0.841, 0.6055], ["O", 0.0898, 0.5245, 0.3138], ["O", 0.062, 0.1976, 0.5694], ["O", 0.2916, 0.9643, 0.6729], ["Ta", 0.0768, 0.5679, 0.4875], ["O", 0.717, 0.2311, 0.8878], ["O", 0.6587, 0.8016, 0.7209], ["Ba", 0.3088, 0.6043, 0.2774], ["Ba", 0.5486, 0.9896, 0.343], ["Ba", 0.3117, 0.0951, 0.5768], ["O", 0.6869, 0.4756, 0.6516], ["O", 0.9728, 0.1631, 0.4012], ["Ba", 0.4445, 0.0154, 0.4605], ["O", 0.0362, 0.6497, 0.5414], ["Ba", 0.2394, 0.0883, 0.3877], ["Ba", 0.8327, 0.4049, 0.6991], ["O", 0.7179, 0.3214, 0.5681], ["Ba", 0.361, 0.6024, 0.461], ["O", 0.7114, 0.5524, 0.5612], ["O", 0.0151, 0.4625, 0.6521], ["O", 0.657, 0.0295, 0.4385], ["Ba", 0.3448, 0.2673, 0.2724], ["O", 0.4807, 0.1375, 0.2816], ["Ba", 0.9607, 0.0292, 0.3211], ["Ba", 0.6908, 0.0863, 0.5341], ["O", 0.4732, 0.8564, 0.8036], ["Ba", 0.5332, 0.6698, 0.6414], ["O", 0.4541, 0.9879, 0.5535], ["Ba", 0.8549, 0.1109, 0.8976], ["O", 0.0293, 0.7137, 0.3203], ["Ba", 0.9932, 0.6987, 0.7998], ["Ba", 0.7681, 0.4803, 0.486], ["O", 0.1829, 0.0628, 0.301], ["Ba", 0.5123, 0.0285, 0.6494], ["O", 0.4249, 0.051, 0.8903], ["Ba", 0.1103, 0.9695, 0.7068], ["Ba", 0.1999, 0.7075, 0.3822], ["O", 0.4286, 0.8336, 0.2807], ["O", 0.1223, 0.5062, 0.4314], ["O", 0.9681, 0.7059, 0.7027], ["Ba", 0.6989, 0.6305, 0.8985], ["O", 0.9899, 0.0519, 0.6524], ["O", 0.8448, 0.0571, 0.8094], ["O", 0.9867, 0.6347, 0.4457], ["Ta", 0.5582, 0.2124, 0.8765], ["O", 0.6615, 0.6288, 0.4421], ["Ta", 0.9359, 0.5317, 0.3089], ["O", 0.0401, 0.0688, 0.9021], ["Ta", 0.6191, 0.3825, 0.594], ["Ba", 0.3892, 0.7757, 0.8783], ["O", 0.1711, 0.5205, 0.5303], ["O", 0.2837, 0.2451, 0.8752], ["Ba", 0.0843, 0.1505, 0.4816], ["Ta", 0.9276, 0.0173, 0.5881], ["Ba", 0.4157, 0.319, 0.6951], ["O", 0.9231, 0.4034, 0.4936], ["Ba", 0.6822, 0.7312, 0.5266], ["Ba", 0.1839, 0.9748, 0.8823], ["O", 0.018, 0.9382, 0.4227], ["O", 0.4629, 0.6616, 0.5493], ["Ba", 0.6806, 0.8334, 0.8127], ["Ba", 0.3995, 0.9982, 0.7718], ["O", 0.8107, 0.0852, 0.6046], ["O", 0.0152, 0.3315, 0.7591], ["O", 0.165, 0.5866, 0.8633], ["Ba", 0.0961, 0.8584, 0.4925], ["Ba", 0.7313, 0.6462, 0.7251], ["H", 0.5208, 0.1315, 0.2536], ["H", 0.9637, 0.9626, 0.2168], ["H", 0.1192, 0.2539, 0.2453], ["H", 0.5152, 0.5582, 0.229], ["H", 0.3588, 0.2667, 0.8933], ["H", 0.8669, 0.902, 0.9066], ["H", 0.1202, 0.1443, 0.9079], ["H", 0.9855, 0.7294, 0.9278]]}, "structure_after_r2scan": {"lattice_angstrom": [[12.271, 0.0, 0.0], [-6.135, 10.627, 0.0], [0.0, 0.0, 28.553]], "sites_fractional": [["Mo", 0.0966, 0.6263, 0.0809], ["Te", 0.7632, 0.2934, 0.0179], ["Te", 0.7602, 0.2914, 0.1441], ["Mo", 0.263, 0.9592, 0.0799], ["Te", 0.9282, 0.625, 0.0189], ["Te", 0.9302, 0.6271, 0.1436], ["Mo", 0.0948, 0.1235, 0.081], ["Te", 0.7618, 0.7919, 0.0181], ["Te", 0.7603, 0.7895, 0.1419], ["Mo", 0.2619, 0.4595, 0.0805], ["Te", 0.9293, 0.1258, 0.0191], ["Te", 0.928, 0.1236, 0.1441], ["Mo", 0.4279, 0.7924, 0.0798], ["Te", 0.0939, 0.4578, 0.0183], ["Te", 0.0963, 0.4598, 0.1441], ["Mo", 0.4296, 0.2919, 0.0804], ["Te", 0.0956, 0.9593, 0.0172], ["Te", 0.0976, 0.9581, 0.1436], ["Mo", 0.5926, 0.6227, 0.08], ["Te", 0.2615, 0.2907, 0.018], ["Te", 0.2621, 0.2924, 0.143], ["Mo", 0.761, 0.9589, 0.0807], ["Te", 0.4279, 0.6253, 0.0169], ["Te", 0.4284, 0.6266, 0.1428], ["Mo", 0.5949, 0.1269, 0.0799], ["Te", 0.2613, 0.7921, 0.0168], ["Te", 0.263, 0.7931, 0.1434], ["Mo", 0.7617, 0.4586, 0.0814], ["Te", 0.4288, 0.1265, 0.0165], ["Te", 0.4283, 0.1252, 0.1432], ["Mo", 0.9307, 0.7938, 0.0806], ["Te", 0.5956, 0.4577, 0.0174], ["Te", 0.5946, 0.4585, 0.1437], ["Mo", 0.928, 0.2919, 0.0816], ["Te", 0.5959, 0.96, 0.0168], ["Te", 0.5934, 0.9601, 0.1424], ["O", 0.384, 0.629, 0.3626], ["O", 0.0384, 0.3405, 0.8616], ["Ba", 0.8653, 0.2779, 0.4158], ["Ba", 0.928, 0.716, 0.6081], ["Ba", 0.8066, 0.0228, 0.6889], ["Ba", 0.4856, 0.4476, 0.819], ["O", 0.4164, 0.7684, 0.6564], ["O", 0.1755, 0.9429, 0.8042], ["O", 0.7555, 0.6507, 0.8159], ["Ba", 0.5702, 0.5951, 0.3573], ["Ba", 0.9473, 0.4742, 0.8967], ["Ba", 0.2679, 0.9133, 0.2805], ["Ba", 0.2645, 0.4503, 0.9006], ["Ba", 0.8029, 0.2296, 0.7903], ["O", 0.3068, 0.1071, 0.478], ["O", 0.0597, 0.9529, 0.5652], ["Ba", 0.9816, 0.3582, 0.5771], ["O", 0.984, 0.7255, 0.8968], ["Ba", 0.8201, 0.6893, 0.2596], ["Ba", 0.8908, 0.7177, 0.3894], ["O", 0.9221, 0.9326, 0.2316], ["O", 0.5516, 0.5906, 0.2595], ["O", 0.1446, 0.2971, 0.2738], ["Ba", 0.3344, 0.7532, 0.5674], ["O", 0.7213, 0.1757, 0.7063], ["O", 0.8615, 0.3638, 0.3321], ["O", 0.1871, 0.628, 0.7657], ["O", 0.2209, 0.2086, 0.7313], ["Ta", 0.1177, 0.4823, 0.8048], ["O", 0.3588, 0.4354, 0.6437], ["O", 0.7733, 0.8037, 0.3253], ["O", 0.4238, 0.3393, 0.3512], ["Ba", 0.424, 0.6729, 0.7457], ["O", 0.518, 0.5269, 0.7391], ["O", 0.5654, 0.2392, 0.8096], ["O", 0.7783, 0.072, 0.2927], ["Ba", 0.1942, 0.3809, 0.3733], ["O", 0.7934, 0.8786, 0.9035], ["Ba", 0.1355, 0.3128, 0.6775], ["O", 0.2569, 0.7453, 0.4738], ["O", 0.6382, 0.2771, 0.431], ["Ba", 0.4785, 0.3489, 0.4584], ["O", 0.794, 0.5411, 0.3253], ["O", 0.5696, 0.3593, 0.8996], ["O", 0.5009, 0.3525, 0.5488], ["Ba", 0.1154, 0.1982, 0.8068], ["O", 0.2665, 0.4628, 0.8101], ["Ba", 0.8117, 0.9434, 0.4285], ["O", 0.8701, 0.997, 0.518], ["O", 0.9149, 0.5065, 0.2434], ["Ba", 0.3192, 0.4184, 0.5594], ["O", 0.4963, 0.6242, 0.8781], ["Ba", 0.6287, 0.3174, 0.3459], ["Ba", 0.1867, 0.7038, 0.6832], ["O", 0.3516, 0.9578, 0.3693], ["O", 0.9492, 0.4765, 0.8108], ["O", 0.2942, 0.3764, 0.4531], ["Ba", 0.9195, 0.2787, 0.2602], ["O", 0.5137, 0.2388, 0.6268], ["Ba", 0.6745, 0.8717, 0.2537], ["O", 0.8166, 0.853, 0.6046], ["O", 0.1051, 0.5288, 0.3115], ["O", 0.0887, 0.2032, 0.5664], ["O", 0.3213, 0.9713, 0.6929], ["Ta", 0.0937, 0.5703, 0.4859], ["O", 0.7301, 0.2362, 0.8848], ["O", 0.6749, 0.8061, 0.7203], ["Ba", 0.3273, 0.6104, 0.2767], ["Ba", 0.567, 0.9898, 0.3425], ["Ba", 0.3315, 0.11, 0.5693], ["O", 0.6935, 0.48, 0.6532], ["O", 0.992, 0.1675, 0.3983], ["Ba", 0.4612, 0.0194, 0.459], ["O", 0.0441, 0.6488, 0.5378], ["Ba", 0.2529, 0.091, 0.3847], ["Ba", 0.8563, 0.4177, 0.6946], ["O", 0.7425, 0.335, 0.5728], ["Ba", 0.3815, 0.6138, 0.4593], ["O", 0.7278, 0.5621, 0.5633], ["O", 0.0455, 0.4784, 0.6511], ["O", 0.6702, 0.0279, 0.4362], ["Ba", 0.3635, 0.274, 0.2702], ["O", 0.4952, 0.1425, 0.2795], ["Ba", 0.9726, 0.0337, 0.322], ["Ba", 0.7092, 0.0935, 0.5346], ["O", 0.4917, 0.8591, 0.8046], ["Ba", 0.5511, 0.6701, 0.639], ["O", 0.4674, 0.9972, 0.5528], ["Ba", 0.8722, 0.1223, 0.8948], ["O", 0.0403, 0.7164, 0.3165], ["Ba", 0.0045, 0.7074, 0.801], ["Ba", 0.7877, 0.4831, 0.4891], ["O", 0.1953, 0.0684, 0.2948], ["Ba", 0.5269, 0.0398, 0.652], ["O", 0.4384, 0.0614, 0.8864], ["Ba", 0.1265, 0.9809, 0.7091], ["Ba", 0.21, 0.7096, 0.3808], ["O", 0.4524, 0.8405, 0.2756], ["O", 0.1389, 0.5096, 0.4295], ["O", 0.9812, 0.7121, 0.7031], ["Ba", 0.7127, 0.637, 0.8998], ["O", 0.0151, 0.0629, 0.6503], ["O", 0.8664, 0.0673, 0.8089], ["O", 0.0013, 0.6339, 0.4427], ["Ta", 0.5737, 0.2227, 0.8735], ["O", 0.6758, 0.6343, 0.4401], ["Ta", 0.9504, 0.5341, 0.3059], ["O", 0.0653, 0.0988, 0.9137], ["Ta", 0.6353, 0.3906, 0.5943], ["Ba", 0.4045, 0.7768, 0.8786], ["O", 0.1909, 0.5275, 0.5284], ["O", 0.3007, 0.2554, 0.8774], ["Ba", 0.1049, 0.1565, 0.4785], ["Ta", 0.953, 0.0272, 0.5856], ["Ba", 0.4402, 0.3224, 0.6965], ["O", 0.9408, 0.4039, 0.4929], ["Ba", 0.7035, 0.7397, 0.5254], ["Ba", 0.1928, 0.986, 0.8871], ["O", 0.033, 0.9393, 0.4194], ["O", 0.4835, 0.6709, 0.5477], ["Ba", 0.6999, 0.8437, 0.8122], ["Ba", 0.4009, 0.001, 0.7786], ["O", 0.8389, 0.0994, 0.6016], ["O", 0.0401, 0.3472, 0.7594], ["O", 0.177, 0.5944, 0.866], ["Ba", 0.1119, 0.8592, 0.4901], ["Ba", 0.7453, 0.6502, 0.7255], ["H", 0.5386, 0.1336, 0.2528], ["H", 0.0133, 0.9761, 0.2304], ["H", 0.1304, 0.2323, 0.2512], ["H", 0.5352, 0.5618, 0.2274], ["H", 0.378, 0.2787, 0.8944], ["H", 0.8815, 0.9092, 0.91], ["H", 0.1512, 0.1694, 0.9111], ["H", 0.0008, 0.7331, 0.93]]}, "definitions": "The barrier for holes is the channel's valence edge less the insulator's, and that for electrons is the insulator's conduction edge less the channel's. By our own rule, the glass's valence edge passes over one filled level for every 20 anions, which in oxides usually puts it 0.2 to 0.7 eV under the highest, and with nitrogen can put it further. Its conduction edge passes over up to as many empty levels that are spread over fewer than ten atoms.", "notes_on_the_results": {"why_null": "Most of this design's stacks have no gap, so charge can cross their interfaces and pin the line-up. The mean barriers are left null, as are those of each stack with no gap."}, "run_times": ["r²SCAN and HSE06 on the channel in our DFT code, 2 runs (3 to 12 atoms): 17 to 235 s each on 16 vCPUs (AMD EPYC, Intel Xeon).", "melt, quench and vibrations of the glass with PET-MAD, 6 runs (90 atoms): 777 to 863 s each on 4 vCPUs (Intel Xeon).", "r²SCAN relaxation of the glass in our DFT code, 6 runs (90 atoms): 375 to 624 s each on 16 vCPUs (AMD EPYC).", "levels of the glass in our DFT code, once with HSE06 and twice with dielectric-dependent PBE0, 6 runs (90 atoms): 369 to 792 s each on 16 vCPUs (AMD EPYC, Intel Xeon).", "melt and quench of the film with PET-MAD, 16 runs (135 atoms): 1,082 to 2,100 s each on 4 vCPUs (AMD EPYC, Intel Xeon).", "relaxation of the sheet on the film with PET-MAD and D3, 16 runs (171 atoms): 198 to 643 s each on 4 vCPUs (AMD EPYC, Intel Xeon).", "r²SCAN+rVV10 relaxation of the stack in our DFT code, 16 runs (171 atoms): 162 to 581 s each on 16 vCPUs (AMD EPYC, Intel Xeon)."]}